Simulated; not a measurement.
{"formula": "CaHfGe2O7", "space_group": "C2", "property": "lattice thermal conductivity", "of": {"temperature_K": 600}, "method": {"name": "the phonons' Boltzmann equation by relaxation times, with three-phonon and isotope scattering, and wave-like tunnelling between branches, on forces from r²SCAN", "program": "The DFT code and phono3py 4.13, with our own scripts for the force constants", "known_error": "In our tests near 300 K, some in PBEsol, crystals that were too anharmonic for this method or had imaginary modes came out at 0.3 to 4 times the measured value."}, "notes": ["The crystal is taken as perfectly ordered, and any mixing of its elements on one kind of site, as in a solid solution, would usually lower the conductivity, and greatly if their masses differ widely.", "Wavevectors q are in the reciprocal axes of the conventional cell.", "The values leave out spin–orbit coupling.", "The remaining notes are on the crystal's structure and ground state.", "The gap in r²SCAN is typically 20 to 30% too narrow, by our tests."], "caution": "Some of these results are doubtful; see the notes after them.", "structure": {"cell": {"a": 6.995, "b": 8.765, "c": 4.871, "beta": 101.55}, "sites": [["Ca", "2a", 0, 0, 0], ["Hf", "2a", 0, 0.6055, 0], ["Ge", "4c", 0.2196, 0.2814, 0.42], ["O", "2b", 0, 0.2098, 0.5], ["O", "4c", 0.1109, 0.7907, 0.2673], ["O", "4c", 0.1874, 0.4514, 0.2303], ["O", "4c", 0.2299, 0.6336, 0.7959]], "relaxed_in": "r²SCAN", "starting_structure": "a calculated one from the Open Quantum Materials Database"}, "values": {"conductivity_W_per_m_K": null}, "ground_state": {"method": "r²SCAN", "program": "dft", "energy_above_hull_meV_per_atom": 0, "magnetic_order": "none"}, "notes_on_the_results": {"notes": ["The conductivity isn't settled, since the fitted force constants give imaginary phonons, among them a long sound wave of 11i cm⁻¹ at q = (0, 1/5, 0) (in the Brillouin zone of C2), moving the atoms mostly along c, with 28% of its kinetic energy on Ca, 25% on Ge, 25% on Hf and 23% on O, so the crystal may be unstable at 0 K in this method, though the error from the fit or the k-points can be as large in a soft mode.", "With the imaginary modes simply left out, phono3py gives 1.3 W/(m K) at 600 K, as a mean over directions, with principal values from 1.0 to 1.5. That is by relaxation times and tunnelling, and without four-phonon scattering. It may be far off, and counts as no value. In our test in DFT, five real crystals with modes of up to 110i cm⁻¹ came out at 0.3 to 1.9 times their measured conductivities.", "Its harmonic spectrum, by frozen waves, leaves it unsettled whether any mode is imaginary. The lowest came out at 3i cm⁻¹ at q = (0, 1/4, 0)."]}, "run_times": {"this_property": ["Drawing of randomly displaced supercells: 2 s on 4 vCPUs (Intel Xeon).", "r²SCAN single point, 38 runs: from 8 s (44 atoms, 12 k-points) to 17 s (55 atoms, 9 k-points) on 16 vCPUs, summing to 7.1 min.", "r²SCAN single point, 108 runs: from 10 s (33 atoms, 6 k-points) to 26 s (55 atoms, 6 k-points) on 4 vCPUs (AMD EPYC), summing to 31 min.", "r²SCAN DFPT permittivity and Born charges with their ground state (11 atoms, 75 k-points, further k-points of its own for the field's response): 13 s on 16 vCPUs (AMD EPYC).", "phono3py, harmonic phonons, after a fit of force constants to given forces (11 atoms, 770 q-points): 2.5 min on 16 vCPUs (Intel Xeon).", "phono3py, phonon Boltzmann transport by relaxation times with three-phonon scattering, after a fit of force constants to given forces (11 atoms, 770 q-points): 6.0 min on 16 vCPUs (Intel Xeon).", "Together these used 6.3 vCPU-hours."]}}